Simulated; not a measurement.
{"formula": "BeCdSn2As4", "space_group": "I-4", "property": "electronic permittivity and Born charges", "method": {"name": "HSE06 perturbation theory, with the ions held, on the structure from r²SCAN+rVV10", "program": "dft", "known_error": "In our tests of HSE06 on 19 crystals without moments, the electronic permittivity was typically 2% from the measured one, and at worst 35% too low."}, "notes": ["The structure's stability wasn't tested in HSE06.", "The values leave out spin–orbit coupling.", "The remaining notes are on the crystal's structure and ground state.", "With spin–orbit coupling a gap in r²SCAN+rVV10 is usually too narrow, so it needn't be nearer the real one than the gap without."], "caution": "Some of these results are doubtful; see the notes after them.", "values": {"electronic_permittivity": null, "refractive_index": null, "principal_refractive_indices": null, "birefringence": null, "reflectance_below_the_gap": null, "electronic_polarisability_Å3_per_formula_unit": null, "electronic_permittivity_tensor": null, "born_charges_e": null}, "structure": {"cell": {"a": 5.817, "c": 11.733}, "sites": [["Be", "2a", 0, 0, 0], ["Cd", "2c", 0, 0.5, 0.25], ["Sn", "2b", 0, 0, 0.5], ["Sn", "2d", 0, 0.5, 0.75], ["As", "8g", 0.2238, 0.2248, 0.8854]], "relaxed_in": "r²SCAN+rVV10", "starting_structure": "a calculated one from the Open Quantum Materials Database"}, "ground_state": {"method": "r²SCAN+rVV10", "program": "dft", "energy_above_hull_meV_per_atom": 22, "magnetic_order": "none"}, "notes_on_the_results": {"notes": ["The numbers that follow are only as calculated, and are too unsure to count as results. The response to a field didn't converge with the k-points of our usual mesh, and no finer one was run.", "Electronic permittivity ε∞, with the ions held: 10.69 in the plane of a and b and 10.72 along c, with a mean of 10.70. Well below the gap and above the vibrations, the mean gives a refractive index of 3.271, and the birefringence is 0.005, with the higher index for a field along c.", "Born charges in e, as means over directions: Be +1.33, Cd +1.99, Sn1 +2.40, Sn2 +2.28 (principal values +2.10, +2.10 and +2.65), As −2.00 (principal values −2.45, −1.87 and −1.69).", "Where the gap without exact exchange is narrow or closed, as it is here, HSE06's electronic permittivity can be far off.", "The remaining notes are on the crystal's structure and ground state.", "In r²SCAN+rVV10, a gap as narrow as this crystal's is often half the real one, or less."]}, "run_times": {"this_property": ["HSE06 single point (8 atoms, 36 k-points): 17 s on 16 vCPUs (AMD EPYC).", "HSE06 DFPT permittivity and Born charges with their ground state (8 atoms, 36 k-points): 12 min on 16 vCPUs (AMD EPYC).", "Together these used 3.3 vCPU-hours."]}}